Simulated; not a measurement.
{"series": "Guests put into the same voids of amorphous Ti₃₅Al₁₅N₅₀, in which only the guest changes", "guest": "La", "host": "amorphous Ti₃₅Al₁₅N₅₀", "what": "One extra La atom, put in turn into each cell's roomiest void and the roomiest that lies 4.5 Å or more from that, and the lowest way that was found out of the place in which it comes to rest. That can be the site of a host atom, which it has pushed away. These are single hops, often uphill or with neighbours moving too, and not a path across the film.", "method": "Plane-wave PAW DFT in our DFT code, in neutral cells at the host's own lattice, with a Gaussian smearing of 0.1 eV and no vibrational terms. r²SCAN relaxed the atoms to about 0.025 eV/Å, and ran climbing-image elastic bands to 0.06, at the one k-point (¼, ¼, ¼) and without the program's default test that a top has only one unstable direction. Its energies are single points with a search for lower electronic states, on a shifted 2×2×2 mesh, with a smooth cutoff centred on 510 eV, and are extrapolated to no smearing. PBEsol and RPBE have the same structures, scaled to the host's volume in that functional, with no relaxation or search of their own, so a very low barrier can come out negative. They start from r²SCAN's state, or for a foreign guest from V to Ni afresh, with a moment on it.", "search": "The learned potential PET-MAD-S 1.6 let the guest fall, up to six times, to any lower state that it found within 2 Å or behind a barrier under 0.3 eV. It then pulled it in up to 16 directions until it rested in a well 2 Å or more away, and relaxed up to six of those paths. r²SCAN ran up to four of the lowest. From r²SCAN's start, another learned potential then made bands to up to 32 points around the guest, and r²SCAN ran up to three of the lowest. Where r²SCAN met a lower start, both searches proposed again from there, for up to six rounds in all. r²SCAN's lowest band from the last start that moves the guest 1.8 Å or more is given, with any that ends in a well preferred.", "definitions": "The solution energy is the cell's with the guest, less the host's and that of an atom of the guest's element. Where the host relaxed to a lower state once the guest was taken out, that state is the reference (host_settled_by_eV). The barrier is the path's top over its start, and the top over the element is the sum of those two. Any settling of the glass along the path counts in its top and end. Where the guest's resting place includes the chief moves of a still lower state, which the same cell reached once a guest was taken out in another run, that one is the reference (host_settled_in_another_run_by_eV). An element's reference is its crystal, relaxed in each functional: double hexagonal close-packed La. A rate is (kT/h) exp(−barrier/kT), with that prefactor assumed, for a guest that is already at the start. It ignores the hop back, and so is no rate of diffusion. Neighbours lie within 0.45 Å of the sum of the two covalent radii. Charges and volumes are Bader's, and are null where the program warned of unstable basins at or beside the guest, and for Be, whose charges proved erratic. Moments are Hirshfeld's, and in a host that is otherwise no magnet a small one on the cell alone may be an artefact. atoms_near lists those within 3.6 Å of the guest, by their x, y and z from it in Å. band is at the one k-point, and gives each image's distance of the guest from its start in Å, and its energy in eV. Of the other bands, an unfinished one was usually stopped as too high, so its top is no saddle, and one to no well ends under 0.05 eV below its top. band's_warnings are the program's own codes. estimated_change_at_a_relaxed_volume_eV comes from the pressures and the bulk modulus, and isn't included in any value.", "lab_check": "This missed its check. It rests on three loose measurements of Cu's activation energy, with a mark of 25% on average. The last probably includes the energy of solution, and our mean top over the element is 58% under it. We found no value that we could use for amorphous Ta–N, Ta–Si–N, Ti–Si–N, W–N or a carbide. In 32 scored cases in metallic glasses the same barrier was on average 53% off, and too low in all. So these single hops' barriers and rates shouldn't be taken for those of long-range diffusion. No solution energy was checked.", "known_errors": "Sites differ, so in nitrides and carbides a case's mean solution energy has a standard error of about 0.24 eV (34% of its typical size), and its mean barrier one of 0.23 eV (18%). In other hosts those are 0.16 eV (26%) and 0.18 eV (16%). A missed path leaves a barrier too high, and a missed site leaves a solution energy too high and usually its barrier too low. A settling of the glass that no run exposed counts as binding, and leaves a solution energy too low. The later rounds of the search lowered the first round's top by over 0.1 eV in 161 of 791 voids. In 5% of hops the motion across the top is chiefly the host's, so the barrier of the guest's own step may differ. In 15 cases, a search twice as hard from another seed moved 90 solution energies by a mean of 0.24 eV (31% of their mean size): 22 down and 14 up by over 0.1 eV, and at worst by 2.0. It moved 88 barriers by a mean of 0.29 eV (22% of their mean size): 22 down and 24 up by over 0.1 eV, and at worst by 2.5. It moved those 15 cases' mean barriers by a mean of 0.16 eV (12% of their mean size). Going from the one k-point to the mesh moved 1309 barriers of voids and vacancies by a mean of 0.05 eV (5% of their mean size), and a 3×3×3 mesh then moved 16 voids' barriers by a mean of 0.02 eV (1% of their mean size). VASP's r²SCAN, on the same structures, differed from 23 barriers by a mean of 0.005 eV (0.5% of their mean size). The test of a top's order left 13 voids' barriers unchanged, 12 of them in metallic glasses. Three more, in trial cells of nitrides, gave no comparison, as the repeat found a lower start. No larger cell was tried.", "the_host": {"cells": "3 periodic cells with no surface, chosen from four or five for a low energy and no strong Bragg peak, though so small a cell can be partly ordered or demixed. Learned potentials quenched them from the melt (NEP89, under 1 GPa, at about 400 K/ps; PET-MAD-S 1.6 at about 200 K/ps), with springs to keep hot anions from pairing. The learned PET-MAD-S 1.6 annealed each briefly and kept whichever of 430 or more local disturbances, swaps of unlike atoms among them, lowered it, and r²SCAN relaxed it to about zero stress. Such a glass can still settle further, and a deposited film can be more porous, less pure or crystalline.", "atoms_in_a_cell": {"Al": 18, "N": 60, "Ti": 42}, "in_r²SCAN_without_spin": {"density_g_cm3": 4.16, "one_cell's_rough_bulk_modulus_GPa": 170, "states_at_the_Fermi_level_per_eV_and_atom": 0.29, "mean_Bader_charges_e": {"Al": 2.34, "N": -1.94, "Ti": 1.77}}}, "over_the_voids": {"solution_energy_eV": {"count": 6, "mean": {"r²SCAN": -0.08, "PBEsol": -0.52, "RPBE": 0.07}, "r²SCAN's_range": [-2.13], "r²SCAN's_standard_error": 0.55, "methods'_agreement_beyond_0.05_eV": {"on_each_member's_sign": {"agree": 5, "disagree": 1}, "on_each_pair's_order": {"agree": 15, "disagree": 0}}}, "barrier_eV": {"count": 6, "mean": {"r²SCAN": 2.17, "PBEsol": 2.03, "RPBE": 1.97}, "r²SCAN's_range": [1.11, 3.86], "r²SCAN's_standard_error": 0.44, "methods'_agreement_beyond_0.05_eV": {"on_each_member's_sign": {"agree": 6, "disagree": 0}, "on_each_pair's_order": {"agree": 13, "disagree": 0, "too_close_to_tell": 2}}}, "top_over_the_element_eV": {"count": 6, "mean": {"r²SCAN": 2.09, "PBEsol": 1.51, "RPBE": 2.05}, "r²SCAN's_range": [0.91], "r²SCAN's_standard_error": 0.36, "methods'_agreement_beyond_0.05_eV": {"on_each_member's_sign": {"agree": 6, "disagree": 0}, "on_each_pair's_order": {"agree": 11, "disagree": 1, "too_close_to_tell": 3}}}}, "voids": [{"cell": 1, "solution_energy_eV": {"r²SCAN": -2.13, "PBEsol": -2.12, "RPBE": -1.54}, "barrier_eV": {"r²SCAN": 3.04, "PBEsol": 2.85, "RPBE": 2.68}, "top_over_the_element_eV": {"r²SCAN": 0.91, "PBEsol": 0.73, "RPBE": 1.15}, "end_over_start_eV": {"r²SCAN": 2.26, "PBEsol": 2.16, "RPBE": 2.18}, "log10_of_the_hop's_rate_per_s": {"100 °C": {"r²SCAN": -28.1, "PBEsol": -25.5, "RPBE": -23.4, "spread": 4.7}, "400 °C": {"r²SCAN": -9.6, "PBEsol": -8.2, "RPBE": -7.0, "spread": 2.6}}, "host_settled_in_another_run_by_eV": {"r²SCAN": 0.51}, "in_r²SCAN": {"start's_distance_from_the_void_Å": 0.3, "at_the_start": {"neighbours": {"Al": {"count": 2, "shortest_Å": 3.42, "mean_Å": 3.42}, "N": {"count": 7, "shortest_Å": 2.38, "mean_Å": 2.62}, "Ti": {"count": 11, "shortest_Å": 2.94, "mean_Å": 3.51}}, "charge_e": 1.79, "volume_Å³": 18.6, "moment_μB": 0.0}, "host_atoms_displaced_over_1_Å_at_the_start": {"Al": 2, "N": 1, "Ti": 2}, "rise_in_the_cell's_pressure_on_insertion_GPa": 0.77, "estimated_change_at_a_relaxed_volume_eV": {"solution_energy": 0.04, "barrier": 0.0}, "at_the_top": {"neighbours": {"Al": {"count": 2, "shortest_Å": 2.88, "mean_Å": 3.01}, "N": {"count": 5, "shortest_Å": 2.48, "mean_Å": 2.56}, "Ti": {"count": 7, "shortest_Å": 2.88, "mean_Å": 3.26}}, "charge_e": 1.58, "volume_Å³": 20.4, "moment_μB": 0.0}, "moving_most_across_the_top": "the guest", "at_the_end": {"neighbours": {"Al": {"count": 5, "shortest_Å": 2.73, "mean_Å": 3.04}, "N": {"count": 7, "shortest_Å": 2.4, "mean_Å": 2.65}, "Ti": {"count": 7, "shortest_Å": 2.96, "mean_Å": 3.56}}, "charge_e": 1.7, "volume_Å³": 18.7, "moment_μB": 0.0, "cell's_moment_μB": 1.1}, "jump_Å": 3.2, "neighbours_left_behind": 14, "other_atoms_that_moved_over_1_Å": ["Al 2.1", "Ti 1.5", "N 1.1", "N 1.1"], "band": [[0.0, 0.0], [0.2, 0.7], [0.3, 1.11], [0.3, 1.04], [0.3, 1.14], [0.4, 2.14], [0.5, 2.41], [1.4, 2.82], [2.1, 3.03], [3.1, 2.38], [3.2, 2.26]], "other_bands'_tops_eV": ["3.74 (unfinished)"], "moved_with_spin": false, "rise_in_the_cell's_pressure_from_start_to_top_GPa": 1.38}}, {"cell": 1, "solution_energy_eV": {"r²SCAN": -0.94, "PBEsol": -1.54, "RPBE": -0.6}, "barrier_eV": {"r²SCAN": 3.86, "PBEsol": 3.39, "RPBE": 3.5}, "top_over_the_element_eV": {"r²SCAN": 2.92, "PBEsol": 1.85, "RPBE": 2.9}, "end_over_start_eV": {"r²SCAN": 2.45, "PBEsol": 2.06, "RPBE": 2.38}, "log10_of_the_hop's_rate_per_s": {"100 °C": {"r²SCAN": -39.2, "PBEsol": -32.9, "RPBE": -34.4, "spread": 6.3}, "400 °C": {"r²SCAN": -15.7, "PBEsol": -12.2, "RPBE": -13.1, "spread": 3.5}}, "in_r²SCAN": {"start's_distance_from_the_void_Å": 1.0, "at_the_start": {"neighbours": {"Al": {"count": 5, "shortest_Å": 2.86, "mean_Å": 3.24}, "N": {"count": 6, "shortest_Å": 2.37, "mean_Å": 2.64}, "Ti": {"count": 7, "shortest_Å": 3.06, "mean_Å": 3.67}}, "charge_e": 1.81, "volume_Å³": 20.4, "moment_μB": 0.0}, "host_atoms_displaced_over_1_Å_at_the_start": {"Al": 2, "N": 1}, "rise_in_the_cell's_pressure_on_insertion_GPa": 1.2, "estimated_change_at_a_relaxed_volume_eV": {"solution_energy": -0.07, "barrier": 0.07}, "at_the_top": {"neighbours": {"Al": {"count": 4, "shortest_Å": 2.85, "mean_Å": 3.17}, "N": {"count": 6, "shortest_Å": 2.32, "mean_Å": 2.62}, "Ti": {"count": 5, "shortest_Å": 2.96, "mean_Å": 3.36}}, "charge_e": 1.71, "volume_Å³": 21.0, "moment_μB": 0.1, "cell's_moment_μB": 1.7}, "moving_most_across_the_top": "the guest", "at_the_end": {"neighbours": {"Al": {"count": 6, "shortest_Å": 2.99, "mean_Å": 3.32}, "N": {"count": 7, "shortest_Å": 2.36, "mean_Å": 2.6}, "Ti": {"count": 7, "shortest_Å": 3.03, "mean_Å": 3.5}}, "charge_e": 1.81, "volume_Å³": 18.6, "moment_μB": 0.0}, "jump_Å": 3.92, "neighbours_left_behind": 13, "other_atoms_that_moved_over_1_Å": ["Al 3.1", "N 1.2"], "band": [[0.0, 0.0], [0.1, 0.75], [0.1, 2.61], [0.2, 2.03], [0.2, 1.68], [0.4, 2.11], [1.3, 3.07], [2.5, 3.97], [3.5, 3.3], [3.9, 2.94], [3.9, 2.62]], "other_bands'_tops_eV": ["4.77"], "moved_with_spin": false, "rise_in_the_cell's_pressure_from_start_to_top_GPa": -1.2}}, {"cell": 2, "barrier_eV": {"PBEsol": 1.03, "RPBE": 1.06}, "end_over_start_eV": {"PBEsol": 0.41}, "log10_of_the_hop's_rate_per_s": {"100 °C": {"r²SCAN": -2.7, "PBEsol": -1.0, "RPBE": -1.4, "spread": 1.7}, "400 °C": {"r²SCAN": 4.5, "PBEsol": 5.5, "RPBE": 5.2, "spread": 1.0}}, "in_r²SCAN": {"start's_distance_from_the_void_Å": 0.4, "at_the_start": {"neighbours": {"Al": {"count": 3, "shortest_Å": 2.86, "mean_Å": 2.96}, "N": {"count": 8, "shortest_Å": 2.41, "mean_Å": 2.62}, "Ti": {"count": 8, "shortest_Å": 2.9, "mean_Å": 3.26}}, "charge_e": 1.65, "volume_Å³": 16.7, "moment_μB": 0.0, "cell's_moment_μB": 0.8}, "host_atoms_displaced_over_1_Å_at_the_start": {"Ti": 1}, "rise_in_the_cell's_pressure_on_insertion_GPa": 3.29, "estimated_change_at_a_relaxed_volume_eV": {"solution_energy": -0.27, "barrier": -0.02}, "at_the_top": {"neighbours": {"Al": {"count": 3, "shortest_Å": 2.95, "mean_Å": 3.04}, "N": {"count": 8, "shortest_Å": 2.37, "mean_Å": 2.68}, "Ti": {"count": 9, "shortest_Å": 3.02, "mean_Å": 3.35}}, "charge_e": 1.69, "volume_Å³": 17.4, "moment_μB": 0.0, "cell's_moment_μB": 0.8}, "moving_most_across_the_top": "Al, 3.1 Å from the guest", "at_the_end": {"neighbours": {"Al": {"count": 3, "shortest_Å": 3.08, "mean_Å": 3.31}, "N": {"count": 6, "shortest_Å": 2.19, "mean_Å": 2.57}, "Ti": {"count": 10, "shortest_Å": 3.02, "mean_Å": 3.51}}, "charge_e": 1.65, "volume_Å³": 20.1, "moment_μB": 0.1, "cell's_moment_μB": 1.4}, "jump_Å": 2.21, "neighbours_left_behind": 7, "other_atoms_that_moved_over_1_Å": ["Al 2.7", "N 1.3"], "band": [[0.0, 0.0], [0.2, 0.12], [0.5, 1.12], [0.8, 0.81], [1.2, 0.39], [1.8, 0.17], [2.2, 0.12]], "other_bands'_tops_eV": ["1.12", "1.35", "1.60 (unfinished)", "1.63 (unfinished)", "2.99 (unfinished)"], "moved_with_spin": false, "rise_in_the_cell's_pressure_from_start_to_top_GPa": 0.14}}, {"cell": 2, "took_the_site_of_a_host_atom": "Al", "barrier_eV": {"PBEsol": 2.57, "RPBE": 1.91}, "end_over_start_eV": {"PBEsol": 1.58, "RPBE": 1.47}, "log10_of_the_hop's_rate_per_s": {"100 °C": {"r²SCAN": -13.1, "PBEsol": -21.9, "RPBE": -12.9, "spread": 9.0}, "400 °C": {"r²SCAN": -1.3, "PBEsol": -6.1, "RPBE": -1.1, "spread": 5.0}}, "in_r²SCAN": {"start's_distance_from_the_void_Å": 1.8, "at_the_start": {"neighbours": {"Al": {"count": 6, "shortest_Å": 3.08, "mean_Å": 3.4}, "N": {"count": 6, "shortest_Å": 2.39, "mean_Å": 2.57}, "Ti": {"count": 7, "shortest_Å": 3.12, "mean_Å": 3.5}}, "charge_e": 1.83, "volume_Å³": 19.3, "moment_μB": 0.0}, "host_atoms_displaced_over_1_Å_at_the_start": {"Al": 2, "N": 1}, "rise_in_the_cell's_pressure_on_insertion_GPa": 2.72, "estimated_change_at_a_relaxed_volume_eV": {"solution_energy": -0.18, "barrier": -0.12}, "at_the_top": {"neighbours": {"Al": {"count": 5, "shortest_Å": 3.04, "mean_Å": 3.27}, "N": {"count": 4, "shortest_Å": 2.25, "mean_Å": 2.42}, "Ti": {"count": 8, "shortest_Å": 2.93, "mean_Å": 3.68}}, "charge_e": 1.73, "volume_Å³": 20.6, "moment_μB": 0.1, "cell's_moment_μB": 0.3}, "moving_most_across_the_top": "the guest", "at_the_end": {"neighbours": {"Al": {"count": 5, "shortest_Å": 2.95, "mean_Å": 3.08}, "N": {"count": 7, "shortest_Å": 2.31, "mean_Å": 2.63}, "Ti": {"count": 7, "shortest_Å": 2.75, "mean_Å": 3.36}}, "charge_e": 1.66, "volume_Å³": 17.5, "moment_μB": 0.0}, "jump_Å": 2.38, "neighbours_left_behind": 9, "other_atoms_that_moved_over_1_Å": ["Al 2.1", "Ti 1.5", "N 1.4"], "band": [[0.0, 0.0], [0.2, 0.12], [0.2, 0.04], [0.2, 1.05], [0.2, 1.19], [1.1, 1.95], [1.9, 1.74], [2.0, 1.5], [2.2, 1.6], [2.3, 1.61], [2.4, 1.41]], "moved_with_spin": false, "rise_in_the_cell's_pressure_from_start_to_top_GPa": 0.78}}, {"cell": 3, "took_the_site_of_a_host_atom": "Ti", "solution_energy_eV": {"r²SCAN": -0.39, "PBEsol": -0.63, "RPBE": -0.31}, "barrier_eV": {"r²SCAN": 1.95, "PBEsol": 1.33, "RPBE": 1.8}, "top_over_the_element_eV": {"r²SCAN": 1.56, "PBEsol": 0.7, "RPBE": 1.49}, "end_over_start_eV": {"r²SCAN": 1.44, "PBEsol": 0.91}, "log10_of_the_hop's_rate_per_s": {"100 °C": {"r²SCAN": -13.5, "PBEsol": -5.1, "RPBE": -11.4, "spread": 8.4}, "400 °C": {"r²SCAN": -1.5, "PBEsol": 3.2, "RPBE": -0.3, "spread": 4.7}}, "host_settled_in_another_run_by_eV": {"r²SCAN": 1.17}, "in_r²SCAN": {"start's_distance_from_the_void_Å": 1.7, "at_the_start": {"neighbours": {"Al": {"count": 3, "shortest_Å": 3.19, "mean_Å": 3.26}, "N": {"count": 6, "shortest_Å": 2.43, "mean_Å": 2.61}, "Ti": {"count": 10, "shortest_Å": 3.13, "mean_Å": 3.52}}, "charge_e": 1.76, "volume_Å³": 19.3, "moment_μB": 0.0, "cell's_moment_μB": 0.1}, "host_atoms_displaced_over_1_Å_at_the_start": {"N": 1, "Ti": 5}, "rise_in_the_cell's_pressure_on_insertion_GPa": 3.16, "estimated_change_at_a_relaxed_volume_eV": {"solution_energy": -0.21, "barrier": 0.07}, "at_the_top": {"neighbours": {"Al": {"count": 3, "shortest_Å": 2.85, "mean_Å": 3.06}, "N": {"count": 7, "shortest_Å": 2.44, "mean_Å": 2.66}, "Ti": {"count": 9, "shortest_Å": 2.8, "mean_Å": 3.35}}, "charge_e": 1.56, "volume_Å³": 18.7, "moment_μB": 0.0, "cell's_moment_μB": 0.1}, "moving_most_across_the_top": "Ti, 3.2 Å from the guest", "at_the_end": {"neighbours": {"Al": {"count": 3, "shortest_Å": 2.84, "mean_Å": 3.06}, "N": {"count": 7, "shortest_Å": 2.42, "mean_Å": 2.64}, "Ti": {"count": 9, "shortest_Å": 2.78, "mean_Å": 3.3}}, "charge_e": 1.49, "volume_Å³": 18.4, "moment_μB": 0.0, "cell's_moment_μB": 1.0}, "jump_Å": 2.54, "neighbours_left_behind": 11, "other_atoms_that_moved_over_1_Å": ["Ti 1.9"], "band": [[0.0, 0.0], [0.0, 0.17], [0.1, 0.27], [0.1, 0.3], [0.4, 0.43], [1.2, 1.03], [1.9, 1.19], [2.2, 1.54], [2.4, 2.02], [2.5, 1.6], [2.5, 1.47]], "moved_with_spin": false, "rise_in_the_cell's_pressure_from_start_to_top_GPa": -0.54}}, {"cell": 3, "solution_energy_eV": {"r²SCAN": 0.42, "PBEsol": -0.06, "RPBE": 0.6}, "barrier_eV": {"r²SCAN": 1.11, "PBEsol": 1.03, "RPBE": 0.88}, "top_over_the_element_eV": {"r²SCAN": 1.53, "PBEsol": 0.97}, "end_over_start_eV": {"r²SCAN": 0.9, "PBEsol": 0.8, "RPBE": 0.73}, "log10_of_the_hop's_rate_per_s": {"100 °C": {"r²SCAN": -2.0, "PBEsol": -1.0, "RPBE": 1.1, "spread": 3.1}, "400 °C": {"r²SCAN": 4.9, "PBEsol": 5.4, "RPBE": 6.6, "spread": 1.7}}, "in_r²SCAN": {"start's_distance_from_the_void_Å": 0.9, "at_the_start": {"neighbours": {"Al": {"count": 3, "shortest_Å": 2.93, "mean_Å": 3.14}, "N": {"count": 8, "shortest_Å": 2.32, "mean_Å": 2.67}, "Ti": {"count": 8, "shortest_Å": 2.92, "mean_Å": 3.2}}, "charge_e": 1.61, "volume_Å³": 17.7, "moment_μB": 0.1, "cell's_moment_μB": 1.1}, "host_atoms_displaced_over_1_Å_at_the_start": {"Ti": 1}, "rise_in_the_cell's_pressure_on_insertion_GPa": 2.19, "estimated_change_at_a_relaxed_volume_eV": {"solution_energy": -0.13, "barrier": -0.13}, "at_the_top": {"neighbours": {"Al": {"count": 3, "shortest_Å": 3.2, "mean_Å": 3.5}, "N": {"count": 7, "shortest_Å": 2.25, "mean_Å": 2.59}, "Ti": {"count": 10, "shortest_Å": 2.66, "mean_Å": 3.36}}, "charge_e": 1.56, "volume_Å³": 18.0, "moment_μB": 0.0, "cell's_moment_μB": 1.6, "atoms_near": "N -1.11 0.58 1.87; N 2.10 -0.88 0.64; N -1.34 1.52 -1.30; N -1.42 -1.73 -1.11; N 1.83 1.19 -1.34; Ti 0.55 -2.48 0.77; N 1.20 2.22 1.21; Ti 0.27 2.76 -0.75; Ti 2.72 1.10 0.60; Ti -2.50 -0.14 -1.66; Al -0.08 1.89 2.58; N 0.49 -1.79 2.62; Ti -2.94 0.22 1.78; Al -0.72 -0.57 3.45; Ti -0.67 1.60 -3.14"}, "moving_most_across_the_top": "N, 2.5 Å from the guest", "at_the_end": {"neighbours": {"Al": {"count": 3, "shortest_Å": 3.07, "mean_Å": 3.39}, "N": {"count": 7, "shortest_Å": 2.23, "mean_Å": 2.52}, "Ti": {"count": 10, "shortest_Å": 2.63, "mean_Å": 3.36}}, "charge_e": 1.57, "volume_Å³": 17.1, "moment_μB": 0.0, "cell's_moment_μB": 0.2}, "jump_Å": 2.23, "neighbours_left_behind": 8, "other_atoms_that_moved_over_1_Å": ["Ti 1.4", "Ti 1.4"], "band": [[0.0, 0.0], [0.3, 0.48], [0.6, 0.65], [0.6, 0.61], [0.9, 0.59], [1.1, 0.46], [1.3, 0.43], [1.5, 0.44], [1.8, 0.49], [2.0, 1.08], [2.2, 0.88]], "other_bands'_tops_eV": ["1.34", "1.34", "2.83 (unfinished)"], "moved_with_spin": false, "rise_in_the_cell's_pressure_from_start_to_top_GPa": 0.96}}], "run_times": ["a search for paths on the learned potential PET-MAD-S 1.6 (121 atoms): 3,271 s on 16 vCPUs (Intel Xeon).", "r²SCAN relaxations and elastic bands in our DFT code, for a guest in a void, 9 runs (121 atoms): 14 to 108 s each on one H100.", "searches for saddles and their ends with a learned potential, and not DFT, 6 runs (121 atoms): 3 to 44 s each on one shared H100.", "searches for lower electronic states, and single points in r²SCAN, PBEsol and RPBE, in our DFT code, 8 runs (120 to 121 atoms): 42 to 243 s each on one H100.", "a search for paths on the learned potential PET-MAD-S 1.6 (121 atoms): 3,761 s on 4 vCPUs (AMD EPYC).", "r²SCAN relaxation of an element's crystal in our DFT code (4 atoms): 338 s on 8 vCPUs (AMD EPYC).", "PBEsol relaxation of an element's crystal in our DFT code (4 atoms): 19 s on 8 vCPUs (AMD EPYC).", "RPBE relaxation of an element's crystal in our DFT code (4 atoms): 20 s on 8 vCPUs (AMD EPYC).", "searches for lower electronic states, and single points in r²SCAN, PBEsol and RPBE, in our DFT code, 2 runs (120 atoms): 34 to 71 s each on one H200."]}